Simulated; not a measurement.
{"formula": "K2NaSbCl6", "space_group": "P2_1/c", "property": "Mössbauer parameters", "of": {"nucleus": "121Sb"}, "method": {"name": "r²SCAN+rVV10", "program": "dft", "known_error": "In our tests its isomer shifts missed 16 measured ones by 0.5 mm/s on average, and its quadrupole couplings missed 83 measured ones of various elements, three of them Sb's, by 10% in the median."}, "notes": ["The parameters are for atoms at rest. Velocities are for the γ ray of 37.13 keV. The coupling is eQVzz, for the ground level's tabulated quadrupole moment Q of −543 mb (Stone, IAEA, INDC(NDS)-0833, 2021).", "The isomer shift is against InSb, from the density at the nucleus by a straight line that is fitted to the measured shifts of 16 sites. In our tests that line put InSb itself at +0.47 mm/s, and not at zero. How well it ranks similar crystals hasn't been tested.", "Spin–orbit coupling is left out, which can move the gradients at and beside Sb. In our tests it moved some heavy elements' by next to nothing, and Bi's in Bi₂Se₃ by over half.", "Where the asymmetry is near 1, the signs and Vzz's axis say little.", "The remaining notes are on the crystal's structure and ground state.", "The gap of a halide in r²SCAN+rVV10 is typically 25 to 35% too narrow, by our tests.", "With spin–orbit coupling a gap in r²SCAN+rVV10 is usually too narrow, so it needn't be nearer the real one than the gap without."], "caution": "The crystal's structure or ground state is in some doubt; see the notes after the results.", "values": {"sites": {"Sb": {"isomer_shift_mm_per_s": -10.9, "quadrupole_coupling_mm_per_s": 0.4, "Vzz_1e21_V_per_m2": -0.91, "asymmetry": 0.94, "Vzz_axis": "at 34° to its shortest bond (to Cl)"}}}, "structure": {"cell": {"a": 7.071, "b": 7.582, "c": 12.541, "beta": 124.98}, "sites": [["K", "4e", 0.2787, 0.0826, 0.7492], ["Na", "2a", 0, 0, 0], ["Sb", "2d", 0.5, 0, 0.5], ["Cl", "4e", 0.1457, 0.0272, 0.2531], ["Cl", "4e", 0.2443, 0.688, 0.0521], ["Cl", "4e", 0.3716, 0.2013, 0.053]], "relaxed_in": "r²SCAN+rVV10", "starting_structure": "a calculated one from the Open Quantum Materials Database"}, "ground_state": {"method": "r²SCAN+rVV10", "program": "dft", "energy_above_hull_meV_per_atom": 14, "magnetic_order": "none"}, "notes_on_the_results": {"notes": ["By Löwdin's projections, Sb's valence shell holds 1.96 s and 1.91 p electrons, of which the p orbital along the axis of Vzz holds 0.64 electrons, and the two across it 0.63 each on average. These counts move charge from anions to cations, so they compare only between sites with like neighbours, and to about 0.03 electron. In our tests an imbalance of under 0.2 electron followed the gradient poorly. In a few test crystals an s electron was worth about −19 mm/s of shift, and a p electron +1.", "The remaining notes are on the crystal's structure and ground state.", "Learned potentials relaxed some other structures of this formula and put them higher, and DFT didn't calculate them, so one may still be lower."]}, "run_times": {"this_property": ["r²SCAN+rVV10 single point with electric field gradients (20 atoms, 72 k-points): 16 s on 16 vCPUs (Intel Xeon).", "r²SCAN+rVV10 single point (20 atoms, 72 k-points): 14 s on 16 vCPUs (AMD EPYC).", "Together these used 8.0 vCPU-minutes."]}}